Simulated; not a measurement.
{"formula": "Nb4W3Mo", "space_group": "Pmmm", "property": "plasma frequency and Fermi velocity", "method": {"name": "r²SCAN", "program": "The DFT code and BoltzTraP2 26.3.1", "known_error": "In our tests on 28 metals, its plasma frequencies missed the measured ones by 13% in the median and were mostly too high, most of all in the magnets Fe and FeSn, at 1.7 and 2.6 times the measured."}, "notes": ["BoltzTraP2 interpolated the bands from 1690 irreducible k-points. The sums over the Fermi surface are at 300 K, without spin–orbit coupling. The plasma frequency is Drude's, unscreened. All electrons are taken to have one mean free path λ, which isn't calculated. Correlations that make electrons heavier are left out."], "values": {"plasma_frequency_eV": 7.64, "rms_fermi_velocity_1e5_m_per_s": 8.39, "resistivity_times_mean_free_path_1e-16_ohm_m2": 7.41, "lowest_plasma_frequency_eV": 7.02, "highest_plasma_frequency_eV": 8.13, "resistivity_times_mean_free_path_along_best_axis_1e-16_ohm_m2": 6.48, "resistivity_times_mean_free_path_along_worst_axis_1e-16_ohm_m2": 8.76}, "structure": {"cell": {"a": 3.227, "b": 4.56, "c": 9.117}, "sites": [["Nb", "1a", 0, 0, 0], ["Nb", "1c", 0, 0, 0.5], ["Nb", "2r", 0, 0.5, 0.2511], ["W", "1f", 0.5, 0.5, 0], ["W", "2s", 0.5, 0, 0.2495], ["Mo", "1h", 0.5, 0.5, 0.5]], "relaxed_in": "r²SCAN", "starting_structure": "a calculated one from the Alexandria database"}, "ground_state": {"method": "r²SCAN", "program": "dft", "energy_above_hull_meV_per_atom": 22, "magnetic_order": "none"}, "notes_on_the_results": {"notes": ["The plasma frequency is 8.13 eV along a, 7.74 along b and 7.02 along c, with a root mean square of 7.64. On their own k-mesh, these sums have 0.53 states per eV and atom at the Fermi level.", "The resistivity times λ is 6.48 × 10⁻¹⁶ Ω m² along a, 7.34 along b and 8.76 along c, with a harmonic mean of 7.41."]}, "run_times": {"this_property": ["r²SCAN single point with band energies (8 atoms, 324 k-points, bands at 112 k-points): 18 s on 4 vCPUs (AMD EPYC).", "r²SCAN single point with band energies, 7 runs (8 atoms, 324 k-points): from 7 s (bands at 249 k-points) to 15 s (bands at 845 k-points) on 16 vCPUs (AMD EPYC), summing to 75 s.", "BoltzTraP2, band interpolation and Boltzmann transport, 4 runs (8 atoms): from 16 s (9 bands, 112 irreducible k-points) to 31 s (10 bands, 1,690 irreducible k-points) on 4 vCPUs (AMD EPYC), summing to 84 s.", "Together these used 27 vCPU-minutes."]}}